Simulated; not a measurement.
{"formula": "C19H12INO", "space_group": "P2_1", "property": "effective masses", "method": {"name": "r²SCAN+rVV10 without spin–orbit coupling or phonons, as the bare bands' conductivity masses, averaged over each edge's carriers at 300 K", "program": "The DFT code and BoltzTraP2 26.3.1"}, "notes": ["A carrier's mass is the harmonic mean over directions.", "The distance to the next band is the least at one k-point, among the states within 0.1 eV of the edge.", "A density-of-states mass gives the effective density of states at 300 K, and can lie under the conductivity mass where a band isn't parabolic.", "Values are capped at 50 mₑ. A heavier mass is only rough, and the interpolation's noise can make it far too light.", "The remaining notes are on the crystal's structure and ground state.", "In a crystal of molecules, the gap in r²SCAN+rVV10 was typically 35 to 45% narrower than by G₀W₀ in our tests."], "caution": "The crystal's structure or ground state is in some doubt; see the notes after the results.", "structure": {"cell": {"a": 7.591, "b": 7.867, "c": 12.563, "beta": 98.53}, "sites": [["C", "2a", -0.0185, 0, 0.2871], ["C", "2a", 0.0928, 0.6698, 0.5653], ["C", "2a", 0.0774, 0.1531, 0.4894], ["C", "2a", 0.1408, 0.5918, 0.6662], ["C", "2a", 0.1564, 0.6129, 0.0476], ["C", "2a", 0.1581, 0.9834, 0.3403], ["C", "2a", 0.1789, 0.723, 0.9661], ["C", "2a", 0.1972, 0.6676, 0.1551], ["C", "2a", 0.2053, 0.0588, 0.4438], ["C", "2a", 0.2425, 0.8898, 0.9879], ["C", "2a", 0.2548, 0.8303, 0.1813], ["C", "2a", 0.2729, 0.0024, 0.9048], ["C", "2a", 0.2788, 0.9456, 0.097], ["C", "2a", 0.2881, 0.8934, 0.2931], ["C", "2a", 0.3332, 0.1648, 0.9276], ["C", "2a", 0.3392, 0.1139, 0.1181], ["C", "2a", 0.3643, 0.2208, 0.0353], ["C", "2a", 0.3805, 0.0323, 0.4974], ["C", "2a", 0.499, 0.9412, 0.4497], ["H", "2a", 0.0567, 0.4374, 0.7898], ["H", "2a", 0.1079, 0.4851, 0.0301], ["H", "2a", 0.1158, 0.21, 0.5682], ["H", "2a", 0.1916, 0.7411, 0.53], ["H", "2a", 0.1475, 0.6827, 0.8829], ["H", "2a", 0.2763, 0.6022, 0.7074], ["H", "2a", 0.249, 0.9576, 0.8222], ["H", "2a", 0.3597, 0.248, 0.863], ["H", "2a", 0.365, 0.1591, 0.2004], ["H", "2a", 0.365, 0.4153, 0.5153], ["H", "2a", 0.4196, 0.0836, 0.5777], ["H", "2a", 0.4108, 0.3493, 0.0531], ["O", "2a", 0.4249, 0.2934, 0.6943], ["N", "2a", 0.4545, 0.8743, 0.3471], ["I", "2a", 0.1675, 0.4939, 0.2784]], "relaxed_in": "r²SCAN+rVV10", "starting_structure": "a measured one from the Crystallography Open Database"}, "values": {"electron_mass_mₑ": 7.5, "electron_masses_by_direction_mₑ": {"along a": 3.5, "along b": 9.8, "normal to the ab plane": "over 50"}, "electron_density_of_states_mass_mₑ": 6.6, "effective_density_of_conduction_states_at_300_K_per_cm3": 4.3e+20, "conduction_bottom_at": "Γ", "distance_to_the_next_conduction_band_eV": 0.0, "hole_mass_mₑ": 13, "hole_masses_by_direction_mₑ": {"at 4° from a": 5.9, "along b": 36, "at 4° from the normal to the ab plane": 39}, "hole_density_of_states_mass_mₑ": 14, "effective_density_of_valence_states_at_300_K_per_cm3": 1.4e+21, "valence_top_at": "Γ", "distance_to_the_next_valence_band_eV": 0.0}, "ground_state": {"method": "r²SCAN+rVV10", "program": "dft", "energy_above_hull_meV_per_atom": 281, "magnetic_order": "none"}, "notes_on_the_results": {"notes": ["Electrons, whose edge lies at Γ: 3.45 mₑ along a, 9.75 along b and 170 normal to the ab plane, with a harmonic mean of 7.53. Their density-of-states mass, with all bands and valleys, is 6.61 mₑ. At the edge's own wavevector, the next band lies 0.20 eV higher. Among the states within 0.1 eV of the edge, that vertical distance falls to zero.", "The remaining notes are on the crystal's structure and ground state.", "Its volume ends 5% smaller and its cell's a ends 8% shorter than in the measured structure from which it began. The calculation leaves out thermal and zero-point expansion."], "on_the_method": {"known_error": "We have no test on crystals of molecules or on bands as narrow as its electrons' and holes', whose masses depend strongly on the functional, and whose real carriers often hop as small polarons."}}, "run_times": {"this_property": ["r²SCAN+rVV10 single point with band energies, 6 runs (68 atoms, 12 k-points): from 19 s (bands at 2 k-points) to 3.9 min (bands at 320 k-points) on 16 vCPUs, summing to 9.8 min.", "BoltzTraP2, band interpolation and Boltzmann transport (68 atoms, 7 bands, 244 irreducible k-points): 4 s on 4 vCPUs (AMD EPYC).", "Together these used 2.6 vCPU-hours."]}}